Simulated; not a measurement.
{"formula": "NaTlCeS3", "space_group": "P2_1/m", "property": "band gap", "method": {"name": "HSE06, without phonons or spin–orbit coupling, but for the values that name the coupling", "program": "dft", "known_error": "In our three tests on gaps that end in an empty f level, HSE06 without spin–orbit coupling lay 0 to 1.1 eV above the measured optical gap."}, "notes": ["HSE06's band edges were sought on its k-mesh, at points where the ground state's bands lie at or near their edges, and where its own levels pointed to a narrower gap. So a place that symmetry doesn't fix is usually taken from those bands, and is only rough.", "The change that spin–orbit coupling makes to the gap is from HSE06 made self-consistent with it.", "Coordinates of k are in the reciprocal axes of the conventional cell.", "The remaining notes are on the crystal's structure and ground state.", "r²SCAN leaves the 4f electron of trivalent Ce at the Fermi level, which can make an insulator a metal. A partly filled 4f shell has several states in r²SCAN, and a calculation can end in one that is up to 0.1 eV per atom above the lowest."], "caution": "The crystal's structure or ground state is in some doubt; see the notes after the results.", "structure": {"cell": {"a": 7.657, "b": 4.098, "c": 9.654, "beta": 93.34}, "sites": [["Na", "2e", 0.2319, 0.25, 0.4872], ["Tl", "2e", 0.9418, 0.25, 0.8377], ["Ce", "2e", 0.5775, 0.25, 0.189], ["S", "2e", 0.3119, 0.25, 0.979], ["S", "2e", 0.5697, 0.25, 0.6725], ["S", "2e", 0.8814, 0.25, 0.3317]], "relaxed_in": "r²SCAN+rVV10", "starting_structure": "a calculated one from the Alexandria database"}, "values": {"band_gap_eV": 1.42, "gap_type": "indirect", "valence_top_at": "near k = (0.5, 0, −0.33)", "conduction_bottom_at": "zone-boundary point k = (0, 0.5, 0.5)", "least_direct_gap_eV": 1.49, "least_direct_gap_at": "zone-boundary point k = (0.5, 0, 0)", "band_gap_with_spin_orbit_eV": 1.32, "least_direct_gap_with_spin_orbit_eV": 1.38}, "ground_state": {"method": "r²SCAN+rVV10", "program": "dft", "energy_above_hull_meV_per_atom": 43, "band_gap_eV": 0.74, "band_gap_with_spin_orbit_eV": 0.62, "magnetic_order": "none"}, "notes_on_the_results": {"notes": ["The remaining notes are on the crystal's structure and ground state.", "Its Ce comes out tetravalent, with no moment, which is doubtful in a compound without N, O, F or Cl: in our tests Ce was trivalent in all 30 such compounds that had a gap and a measured structure, though most of their formulas ask for that. So the real crystal, if it exists, may have moments on Ce, and then a narrower gap or none, whatever the method's usual error."]}, "run_times": {"this_property": ["HSE06 single point with band energies, 2 runs (12 atoms): 2.4 min (18 k-points, bands at 4 k-points) and 4.5 min (72 k-points, bands at 5 k-points) on 16 vCPUs (Intel Xeon).", "HSE06+SOC single point with band energies (12 atoms, 18 k-points, bands at 4 k-points): 8.4 min on 16 vCPUs (Intel Xeon).", "Together these used 4.1 vCPU-hours."]}}